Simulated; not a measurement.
{"formula": "NpF3", "space_group": "P6_3/mmc", "property": "magnetic ground state among collinear orders", "method": {"name": "r²SCAN", "program": "dft", "known_error": "On compounds of Ce, Yb and the actinides in our tests, it told rightly whether a magnet has a net moment or is an antiferromagnet in 29 of 41, and gave moments to 30 of 43 that have no magnetic order."}, "notes": ["The moments are spins alone, and a site's is that within a sphere whose radius is about 0.4 of its atom's shortest bond.", "A partly filled 5f shell has several states in r²SCAN, and a calculation can end in one that is up to 0.1 eV per atom above the lowest, with another gap and another ranking of the magnetic orders.", "The moments on neptunium are the spins alone, without the orbital moment, which opposes the spin and is usually as large or larger. The real moments on neptunium, and their order, may be quite different, or they may vanish.", "r²SCAN puts the filled 5f levels of neptunium too high and the empty ones too low, so the real gap may be much wider than r²SCAN's, as it was by 1.5 to 2 eV in our tests of three dioxides."], "caution": "Some of these results are doubtful; see the notes after them.", "structure": {"cell": {"a": 4.131, "c": 7.269}, "sites": [["Np", "2c", "1/3", "2/3", 0.25], ["F", "2b", 0, 0, 0.25], ["F", "4f", "1/3", "2/3", 0.5797]], "relaxed_in": "r²SCAN", "starting_structure": "a calculated one from the Materials Project"}, "values": {"magnetic_order": "ferromagnetic", "kind_of_order_is_decided_in_this_method": true, "net_moment_μB_per_formula_unit": 4.0, "magnetisation_T": 0.87, "site_moments_μB": {"Np": 3.51}, "list_of_orders": [{"order": "parallel spins", "energy_meV_per_magnetic_atom": 0}, {"order": "spins opposed in none of the Np–Np pairs at 4.10 Å, none at 4.30 Å and all at 4.34 Å", "energy_meV_per_magnetic_atom": 0.7}, {"order": "spins opposed in none of the Np–Np pairs at 4.10 Å, all at 4.30 Å and none at 4.34 Å", "energy_meV_per_magnetic_atom": 0.8}, {"order": "spins opposed in all of the Np–Np pairs at 4.10 Å, half at 4.30 Å, half at 4.34 Å and none at 4.45 Å", "energy_meV_per_magnetic_atom": 0.9}]}, "ground_state": {"method": "r²SCAN", "program": "dft", "energy_above_hull_meV_per_atom": null}, "notes_on_the_results": {"notes": ["By their coarse meshes of k-points, the list's energies can be several meV off.", "This is the lowest state found from 12 collinear starts. The list's distances and energies, per Np, are from rougher runs with fewer k-points, on the structure relaxed from parallel spins. With the full k-points, and relaxed only where that promised a gain, the best other state lies 0.7 meV per Np higher. The list leaves out further states.", "An order of the f orbitals strains the crystal by up to 1.6% and shifts atoms by up to 0.04 Å, which is averaged out in the structure that is given. Before that averaging, Np has 11 F at 2.39 to 2.80 Å.", "The gap can differ in other magnetic orders that lie close in energy.", "The f electrons can settle in several states here, and a plain start needn't reach the lowest. So after a first relaxation and search of the magnetic orders, the DFT code searched for it, on coarse settings and with no symmetry imposed. The r²SCAN structure and order were then found again, starting from that search's orbitals, which have less symmetry than the structure that is given, as the final ones may. A lower state may still exist, as in a larger cell. The starts and orders that this record tells of are the second search's. Each search of the orbitals was also tried with a negligible U, of 10⁻⁶ eV, which can change where it ends. The crystal isn't compared with competing phases, since their orbitals weren't searched in that way. Even so, it lies at least about 42 meV per atom above another structure of this formula, one built by analogy. The ground state wasn't run with spin–orbit coupling."]}}